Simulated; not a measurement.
{"formula": "Ba2PdUS5", "space_group": "Cmc2_1", "property": "orbital make-up of the electronic states", "method": {"name": "r²SCAN+rVV10, with Löwdin's projections of the states", "program": "our DFT code", "known_error": "In our tests on 61 crystals, our DFT code and VASP agreed within 0.05 eV on a centre and 1 point on a share nine times in ten, but another choice of orbitals often changes a share by 10 to 60% of itself, and typically moves a centre by 0.1 eV, or by 0.3 for an early metal's d and 0.7 for a metal's p."}, "notes": ["Our DFT code projects the states on free atoms' orbitals, made orthogonal by Löwdin's method, and our own script averages over energy, so counts and shares are approximate.", "A shell's centre is the mean energy of the middle 80% of its filled states, over all its element's atoms, and its marks are the means around their 10% and 90% points. Its count includes its share of the bonds, so a formally empty shell has one too.", "Energies are from the Fermi level, and states are counted down to −12 eV, or −17 for Ba 5p, U 6d and S 3p. A shell may have gaps between its marks, so its centre is a mean and needn't be a level. Weight in a distant band can pull a mark far out, and the centre too.", "In reality the 5f states of U are much changed by spin–orbit coupling and by correlation, which are left out, so their figures are only a rough guide.", "Densities of states are of both spins, and are converged to about 5%, except beside narrow peaks and in dips. Those at the Fermi level are averaged over about 0.1 eV, so beside a steep edge they take in its tail.", "The rest of the states lies in shells that aren't named, such as most elements' outer s, or in no orbital, as between the atoms. Most metals' empty p shells aren't projected on, so their neighbours' counts and shares take in part of that weight.", "The empty d shell of Ba is projected on for the shares, and not for the counts.", "The d shells of Ba and U are wide enough to take in part of the neighbours' states, so their weight in the filled states and at the Fermi level can be too high.", "These states are calculated without spin–orbit coupling, which would split Ba 5p.", "The remaining notes are on the crystal's structure and ground state.", "A partly filled 5f shell has several states in r²SCAN, and a calculation can end in one that is up to 0.1 eV per atom above the lowest, with another gap and another ranking of the magnetic orders.", "The ground state's moments on uranium are the spins alone, without the orbital moments that spin–orbit coupling brings. The real moments on uranium, and their order, may be quite different, or they may vanish.", "r²SCAN puts the filled 5f levels of uranium too high and the empty ones too low, which can close a gap, and then makes its magnetic order unreliable.", "r²SCAN+rVV10 can give a metal moments that are too large, or that the real one lacks, and can choose the wrong order."], "caution": "The crystal's structure or ground state is in some doubt; see the notes after the results.", "structure": {"cell": {"a": 4.078, "b": 17.655, "c": 12.731}, "sites": [["Ba", "4a", 0, 0.1195, 0], ["Ba", "4a", 0, 0.1194, 0.3581], ["Pd", "4a", 0, 0.4473, 0.2598], ["U", "4a", 0, 0.1906, 0.6768], ["S", "4a", 0, 0.0385, 0.674], ["S", "4a", 0, 0.3035, 0.0366], ["S", "4a", 0, 0.3037, 0.3166], ["S", "4a", 0, 0.3378, 0.6783], ["S", "4a", 0, 0.501, 0.4301]], "relaxed_in": "r²SCAN+rVV10", "starting_structure": "a calculated one from the Alexandria database"}, "values": {"filled_shells": {"Ba 5p": {"electrons_per_atom": 6.0, "centre_eV": -12.64, "lower_mark_eV": -13.5, "upper_mark_eV": -11.4}, "Pd 4d": {"electrons_per_atom": 9.0, "centre_eV": -2.82, "lower_mark_eV": -4.8, "upper_mark_eV": -0.6}, "U 6d": {"electrons_per_atom": 2.6, "centre_eV": null, "lower_mark_eV": null, "upper_mark_eV": -2.0}, "U 5f": {"electrons_per_atom": 2.9, "centre_eV": -1.15, "lower_mark_eV": -2.9, "upper_mark_eV": -0.2}, "S 3p": {"electrons_per_atom": 4.8, "centre_eV": -2.79, "lower_mark_eV": -4.6, "upper_mark_eV": -1.1}}, "states_at_the_fermi_level_per_eV_per_atom": 0.44, "mean_states_per_eV_per_atom_in_ranges_from_the_fermi_level": {"−1.5 to 0 eV": 0.59, "−0.3 to 0 eV": 0.41, "0 to 0.3 eV": 0.39, "0 to 1.5 eV": 0.58}, "shares_at_the_fermi_level_percent": {"U 5f": 37, "S 3p": 31, "Pd 4d": 22, "U 6d": 4, "Ba 5d": 3, "the rest": 3}, "states_at_the_fermi_level_per_eV_per_atom_of_its_element": {"Ba 5d": 0.06, "Pd 4d": 0.88, "U 6d": 0.15, "U 5f": 1.46, "S 3p": 0.24}}, "ground_state": {"method": "r²SCAN+rVV10", "program": "our DFT code", "energy_above_hull_meV_per_atom": 72, "magnetic_order": "ferromagnetic", "kind_of_order_is_decided_in_this_method": false}, "notes_on_the_results": {"notes": ["Part of U 6d lies far down, among the s bands, which pull its lower mark down to −13.0 eV, and can pull its centre too, which comes out at −4.99 eV, so neither is given as a value.", "Within 1.5 eV of the Fermi level the density of states, per eV and atom and averaged over about 0.1 eV, is highest (1.43) at the upper end of that range. Within 1.5 eV of the Fermi level it is lowest (0.18) at +0.60 eV.", "The remaining notes are on the crystal's structure and ground state.", "The magnetic order is undecided, since the lowest states are too close to rank with confidence."]}, "run_times": {"this_property": ["Our DFT code, r²SCAN+rVV10 single point with density of states, 4 runs (18 atoms, 1,734-point k-mesh for the density of states, spin-polarised): from 17 min (243 k-points) to 30 min (980 k-points) on 16 vCPUs (Intel Xeon), summing to 90 min.", "Of these, the runs added for the analysis of the shells (methods run: r²SCAN+rVV10) used 12 vCPU-hours.", "Of these, the runs added for the analysis of the Fermi level (methods run: r²SCAN+rVV10) used 12 vCPU-hours.", "A calculation may also rest on runs that weren't added for it."]}}